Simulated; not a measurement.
{"formula": "Sc2RuGe", "space_group": "P4/mmm", "property": "optical response and colour of a metal", "method": {"name": "r²SCAN", "program": "dft", "known_error": "In our tests on 21 metals, its reflectance near 633 nm missed the measured one by 4 percentage points in the median, but by 19 to 28 in copper, TiN and AuAl₂, and in an earlier test by 38 in VN."}, "notes": ["The spectrum is that of independent particles, without local fields or spin–orbit coupling. The free electrons' damping isn't calculated, but taken as 0.1 eV. The transitions between bands are smeared by 0.1 eV, and their lifetimes, which would smooth peaks and dips, are left out.", "A reflectance is a flat surface's at normal incidence, and the colour is that of its mirror reflection in daylight. They and ε are means over polarisations. The film is free-standing and has that mean ε, and the sunlight is AM1.5G. The sphere is far smaller than the wavelength, and a value for a range is a mean over photon energy.", "The lowest plasmon is taken as the first energy at which ε₁ rises through zero with an ε₂ under 2, or under 5 if that zero is sharp. The strongest peak of energy loss can lie far higher. Over 8 eV ε₁ often grazes zero, so the plasmon can be many eV wide, and another zero could have counted. Its energy hasn't been tested against measurement."], "values": {"unscreened_plasma_energy_of_free_electrons_eV": 4.77, "least_unscreened_plasma_energy_over_polarisations_eV": 3.76, "polarisation_of_plasmon_and_onset": "across c", "lowest_plasmon_eV": 15.61, "interband_onset_eV": null, "reflectance_percent": {"450 nm": 48, "550 nm": 48, "633 nm": 54, "650 nm": 54}, "permittivity_at_633_nm": {"ε1": 0.0, "ε2": 20}, "interband_ε2": {"0.5 eV": 24, "0.75 eV": 29, "1 eV": 29, "1.25 eV": 31, "1.5 eV": 26, "2 eV": 19, "3 eV": 17, "5 eV": 8.5}, "plasmonic_quality_−ε1/ε2_at_633_nm": 0.0, "colour_CIELAB": {"L*": 76, "a*": 3, "b*": 1, "C*": 4}, "sunlight_absorbed_by_an_opaque_piece_percent": 44, "daylight_through_a_10_nm_film_percent": 26, "width_of_hyperbolic_range_eV": 0.0, "absorption_of_a_small_sphere_in_water_um2_per_um3": {"400 to 700 nm": 13, "700 to 1350 nm": 5.1}, "mean_interband_ε2_from_800_to_2500_nm": 28}, "structure": {"cell": {"a": 4.497, "c": 3.41}, "sites": [["Sc", "2e", 0, 0.5, 0.5], ["Ru", "1a", 0, 0, 0], ["Ge", "1c", 0.5, 0.5, 0]], "relaxed_in": "r²SCAN", "starting_structure": "a calculated one from the Alexandria database"}, "ground_state": {"method": "r²SCAN", "program": "dft", "energy_above_hull_meV_per_atom": 110, "magnetic_order": "none"}, "notes_on_the_results": {"notes": ["The free electrons' plasma energy is 4.77 eV (5.2 across c and 3.8 along c). The plasmon is given for light polarised across c, where the crystal conducts best. That polarisation's ε₁ first rises through zero at 1.47 eV, but with an ε₂ of 24 that is too damped to count as a plasmon. The lowest zero that is sharp, or has little loss, is the plasmon at 15.61 eV.", "Up to 8 eV, the mean ε₂ of the transitions between bands has a local peak of 31 at 1.2 eV. For light polarised across c, the ε₂ of the transitions between bands is already over 1 at 0.3 eV, the lowest energy that is looked at, so no onset is given. A clear window, in which it stays under 1 just above the plasmon, is looked for only where the plasmon lies under 5 eV.", "The absorption of a small sphere of it in water has no strong, clear peak between 0.5 and 5 eV, but rises to 63 μm² per μm³ by 5 eV. The sphere's plasmon needs ε₁ near −3.5 and a small ε₂.", "From 0.62 eV to 1.39 eV, ε₁ is negative for one polarisation and positive for another, and that is the widest of several such stretches. But to count as hyperbolic it has to be larger in size than ε₂ in both, and no such range is 0.05 eV wide. Within that stretch it comes nearest at 0.73 eV, where ε is −17 + 39i across c and 12 + 26i along c."]}, "run_times": {"this_property": ["r²SCAN single point with independent-particle optics (4 atoms, 882 k-points, 441-point k-mesh for the optics, 64 bands, k·p interpolation between the k-points): 41 s on 4 vCPUs (Intel Xeon)."]}}